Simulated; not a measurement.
{"formula": "Zr2Fe2Ge2C", "space_group": "C2/m", "property": "plasma frequency and Fermi velocity", "method": {"name": "r²SCAN", "program": "The DFT code and BoltzTraP2 26.3.1", "known_error": "In our tests on 28 metals, its plasma frequencies missed the measured ones by 13% in the median and were mostly too high, most of all in the magnets Fe and FeSn, at 1.7 and 2.6 times the measured."}, "notes": ["BoltzTraP2 interpolated the bands from 1995 irreducible k-points. The sums over the Fermi surface are at 300 K, without spin–orbit coupling. The plasma frequency is Drude's, unscreened. All electrons are taken to have one mean free path λ, which isn't calculated. Correlations that make electrons heavier are left out.", "These are the figures of the magnetic order that is given, and can change much with that order.", "The remaining notes are on the crystal's structure and ground state.", "r²SCAN puts the magnetic metals Cr, Fe and Co too low in energy beside many of their compounds, so one that has been made can seem unstable, most of all where that element is among its competing phases.", "r²SCAN can give a metal moments that are too large, or that the real one lacks, and can choose the wrong order."], "structure": {"cell": {"a": 10.293, "b": 3.614, "c": 6.643, "beta": 123.4}, "sites": [["Zr", "4i", 0.4388, 0, 0.7195], ["Fe", "4i", 0.2045, 0, 0.0823], ["Ge", "4i", 0.1441, 0, 0.6601], ["C", "2a", 0, 0, 0]], "relaxed_in": "r²SCAN", "starting_structure": "a calculated one, made by putting other elements into a structure from the Materials Project or the Crystallography Open Database and relaxing it with the learned potential PET-OMat"}, "values": {"plasma_frequency_eV": 2.32, "rms_fermi_velocity_1e5_m_per_s": 3.33, "resistivity_times_mean_free_path_1e-16_ohm_m2": 32.6, "lowest_plasma_frequency_eV": 2.07, "highest_plasma_frequency_eV": 2.59, "resistivity_times_mean_free_path_along_best_axis_1e-16_ohm_m2": 27.0, "resistivity_times_mean_free_path_along_worst_axis_1e-16_ohm_m2": 38.0}, "ground_state": {"method": "r²SCAN", "program": "dft", "energy_above_hull_meV_per_atom": 47, "magnetic_order": "antiferromagnetic"}, "notes_on_the_results": {"notes": ["The plasma frequency is 2.59 eV at 11° from the normal to the bc plane, 2.27 along b and 2.07 at 11° from c, with a root mean square of 2.32. On their own k-mesh, these sums have 0.27 states per eV and atom at the Fermi level.", "The resistivity times λ is 27.0 × 10⁻¹⁶ Ω m² at 16° from the normal to the bc plane, 34.9 along b and 38.0 at 16° from c, with a harmonic mean of 32.6."]}, "run_times": {"this_property": ["r²SCAN single point with band energies, 10 runs (14 atoms, 420 k-points, spin-polarised): from 38 s (bands at 320 k-points) to 71 s (bands at 665 k-points) on 16 vCPUs (AMD EPYC), summing to 8.8 min.", "BoltzTraP2, band interpolation and Boltzmann transport, 4 runs (14 atoms, 12 bands): from 3 s (105 irreducible k-points) to 18 s (1,995 irreducible k-points) on 4 vCPUs (Intel Xeon), summing to 29 s.", "Together these used 2.4 vCPU-hours."]}}